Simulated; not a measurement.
{"formula": "YCuZn", "space_group": "Pnma", "property": "electric field gradients and quadrupole couplings", "method": {"name": "r²SCAN", "program": "dft", "known_error": "In our tests on 74 crystals, 83 quadrupole couplings of various elements lay typically 10% from the measured ones, and within 25% four times in five, though small ones can be far off."}, "notes": ["The gradients are for atoms at rest. Vzz is the tensor's principal value of largest size. A coupling is the size of eQVzz/h, for the isotope's tabulated quadrupole moment Q (Stone, IAEA, INDC(NDS)-0833, 2021)."], "caution": "Some of these results are doubtful; see the notes after them.", "structure": {"cell": {"a": 6.977, "b": 4.375, "c": 7.288}, "sites": [["Y", "4c", 0.012, 0.25, 0.2032], ["Cu", "4c", 0.2978, 0.25, 0.9129], ["Zn", "4c", 0.1855, 0.25, 0.5822]], "relaxed_in": "r²SCAN", "starting_structure": "a calculated one from the Alexandria database"}, "values": {"sites": {"Y": {"Vzz_1e21_V_per_m2": 2.22, "asymmetry": 0.38}, "Cu": {"Vzz_1e21_V_per_m2": 4.38, "asymmetry": 0.25, "Vzz_axis": "at 75° to its shortest bond (to Zn)", "isotope": "63Cu", "quadrupole_coupling_size_MHz": 23.3, "highest_NQR_line_MHz": 11.8}, "Zn": {"Vzz_1e21_V_per_m2": 3.24, "asymmetry": 0.47, "isotope": "67Zn", "quadrupole_coupling_size_MHz": 9.57, "highest_NQR_line_MHz": 2.76}}}, "ground_state": {"method": "r²SCAN", "program": "dft", "energy_above_hull_meV_per_atom": 1, "magnetic_order": "none"}, "notes_on_the_results": {"notes": ["By Löwdin's projections, Cu's d orbitals hold 9.73 electrons, and dxy + dx²−y² − (dxz + dyz)/2 − dz² is +0.01, with z along the axis of Vzz. These counts move charge from anions to cations, so they compare only between sites with like neighbours, and to about 0.03 electron. A positive imbalance makes Vzz more positive, but uneven p orbitals, which aren't counted, often outweigh it.", "At Y and Zn, a coarser mesh of k-points may change the gradient by up to a quarter, or by 0.04 × 10²¹ V/m² where it is small."]}, "run_times": {"this_property": ["r²SCAN single point with electric field gradients, 2 runs (12 atoms): 5 s (400 k-points) and 26 s (882 k-points) on 16 vCPUs.", "r²SCAN single point (12 atoms, 400 k-points): 14 s on 16 vCPUs (Intel Xeon).", "Together these used 12 vCPU-minutes."]}}